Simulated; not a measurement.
{"formula": "Cu4NiSi2S7", "space_group": "P1", "property": "surface energy and band edges", "of": {"face": "(1 0 2)", "terminations": ["5.5 S (out of 7 S), with Cu4NiSi2 at 0.69 Å beneath it as cut", "1.5 S (out of 7 S), with Cu4NiSi2 at 2.17 Å beneath it as cut"]}, "method": {"name": "r²SCAN on a slab", "program": "dft"}, "notes": ["Those differ slightly, which adds to the error of any difference between the runs, and can by itself fail a check.", "The cut shares one plane's atoms unevenly between the two sides, and a face that ends in a whole plane can have very different values.", "The cut breaks 8.5 Cu–S (2.26 to 2.34 Å), 2.4 Ni–S (2.30 Å) and 1.2 Si–S (2.23 Å) bonds per nm², for the two new faces together.", "The slab's two sides differ, so its energy and stress are their means, and any pair of numbers is in the order of the terminations.", "The slab is bare and stoichiometric. A learned potential (PET-OMat) chose its cut and starting positions, from which r²SCAN relaxed it, with its middle held.", "The remaining notes are on the crystal's structure and ground state.", "r²SCAN can choose the wrong magnetic order, or give one to a crystal that really has none."], "caution": "Some of these results are doubtful; see the notes after them.", "values": {"mean_surface_energy_J_per_m2": null, "ionisation_energy_eV": null, "electron_affinity_eV": null}, "structure": {"cell": {"a": 5.259, "b": 6.297, "c": 8.149, "alpha": 97.34, "beta": 91.12, "gamma": 114.22}, "sites": [["Cu", "1a", 0, 0, 0], ["Cu", "1a", 0.13, 0.2935, 0.4271], ["Cu", "1a", 0.4179, 0.8525, 0.2955], ["Cu", "1a", 0.5774, 0.1567, 0.7214], ["Ni", "1a", 0.3073, 0.6054, 0.8704], ["Si", "1a", 0.7184, 0.4239, 0.1436], ["Si", "1a", 0.8825, 0.7225, 0.5755], ["S", "1a", 0.0859, 0.7016, 0.0808], ["S", "1a", 0.2361, 0.0014, 0.507], ["S", "1a", 0.4003, 0.3008, 0.9424], ["S", "1a", 0.5589, 0.5693, 0.3618], ["S", "1a", 0.6937, 0.8561, 0.7685], ["S", "1a", 0.8019, 0.1437, 0.2093], ["S", "1a", 0.9748, 0.4462, 0.6494]], "relaxed_in": "r²SCAN", "starting_structure": "a measured one from the Crystallography Open Database", "slab": {"atoms": 168, "thickness_A": 17.8, "surface_cell": {"a": 12.59, "b": 13.37, "gamma": 76.9}}}, "ground_state": {"method": "r²SCAN", "program": "dft", "energy_above_hull_meV_per_atom": 4, "magnetic_order": "antiferromagnetic"}, "notes_on_the_results": {"notes": ["The slab, or the cell that it's set against, may not have kept the crystal's state of spins and orbitals. So its figures are unreliable, and none is given as a value.", "The remaining notes are on the crystal's structure and ground state.", "The crystal's relaxation began in space group C2 with 14 atoms in the primitive cell, and didn't keep that symmetry.", "The pattern of the opposed spins is in doubt, since the order that was lowest in rougher runs seems to lack a change of structure by which the ground state gained.", "Calculated moments can open a gap as narrow as this crystal's in one that is really a metal, as r²SCAN's do in TaSe₂, though a real gap may also be wider."], "on_the_method": {"known_error": "None applies, since it gives no value."}}, "run_times": {"this_property": ["The learned potential PET-OMat, first guess at the structure, which DFT may not use (28 atoms): 12 s on 4 vCPUs (AMD EPYC).", "The learned potential PET-OMat, screening and relaxations of candidate slabs, 7 runs: from 8 s (at most 96 atoms) to 4.1 min (at most 194 atoms, 8 faces) on 16 vCPUs, summing to 13 min.", "r²SCAN single point, 17 runs (spin-polarised): from 58 s (28 atoms, 75 k-points) to 12 min (168 atoms, 6 k-points, cell with vacuum) on 16 vCPUs (AMD EPYC), summing to 87 min.", "r²SCAN single point, 15 runs (spin-polarised): from 8.7 min (84 atoms, 54 k-points, cell with vacuum) to 54 min (168 atoms, 25 k-points, cell with vacuum) on 32 vCPUs, summing to 5.7 h.", "r²SCAN relaxation in a fixed cell, 9 runs (spin-polarised, cell with vacuum): from 3.3 min (56 atoms, 12 k-points, 7 steps) to 17 min (84 atoms, 24 k-points, 8 steps) on 16 vCPUs, summing to 85 min.", "r²SCAN relaxation in a fixed cell, 6 runs (spin-polarised, cell with vacuum): from 6.5 min (112 atoms, 12 k-points, 5 steps) to 16 min (168 atoms, 9 k-points, 8 steps) on 32 vCPUs (AMD EPYC), summing to 66 min.", "HSE06 single point with band energies (28 atoms, 24 k-points, bands at 2 k-points, spin-polarised): 2.1 min on 32 vCPUs (AMD EPYC).", "r²SCAN single point with band energies, 2 runs (28 atoms, bands at 1 k-point, spin-polarised): 27 s (24 k-points) and 48 s (45 k-points) on 16 vCPUs (AMD EPYC).", "r²SCAN single point with band energies (168 atoms, 24 k-points, bands at 14 k-points, spin-polarised, cell with vacuum): 39 min on 32 vCPUs (Intel Xeon).", "HSE06 single point, 2 runs (56 atoms, 12 k-points, spin-polarised, cell with vacuum): 4.0 to 6.8 h each on 32 vCPUs.", "r²SCAN single point, 3 runs (spin-polarised, cell with vacuum): from 49 min (84 atoms, 54 k-points) to 5.0 h (168 atoms, 24 k-points) on 32 vCPUs, summing to 6.8 h.", "HSE06 single point, with its SCF unconverged, 3 runs (112 atoms, spin-polarised, cell with vacuum): from 65 min (4 k-points) to 2.0 h (6 k-points) on 32 vCPUs (Intel Xeon), summing to 4.8 h.", "HSE06 single point, out of memory, 3 runs (112 atoms, spin-polarised, cell with vacuum): from 24 s (4 k-points) to 82 s (6 k-points) on 16 vCPUs (AMD EPYC), summing to 2.3 min.", "Together these used 1005 vCPU-hours.", "These runs were for 7 cuts of its faces together."]}}